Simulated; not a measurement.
{"formula": "Pd3CuGe2", "space_group": "Ibam", "property": "Bader charges", "method": {"name": "r²SCAN, with Bader's analysis of the density", "program": "our DFT code", "known_error": "In our tests on over 100 crystals, our DFT code's and VASP's mean charges of an element differed by 0.01 e in the median, and by about 0.3 e at most, in perchlorates, where our DFT code's match a calculation with all the electrons."}, "notes": ["Sites are numbered by element in the order of the structure's list, and are given only where an element's atoms differ by 0.05 e or more.", "A Bader charge is not an oxidation state: in a salt it's usually smaller, and in an alloy it also counts how the atoms share the space.", "Our own script averages the atoms' charges, and gives any maximum of the density on a bond between two like atoms of a non-metal or metalloid to those atoms.", "Electrons between the atoms, as in an electride, count as an atom's unless the density has a maximum there."], "values": {"mean_charges_e": {"Pd": -0.24, "Cu": 0.14, "Ge": 0.3}, "charges_of_unlike_sites_e": {"Pd1": -0.33, "Pd2": -0.2}, "mean_basin_volumes_Å3": {"Pd": 16.7, "Cu": 11.6, "Ge": 14.0}}, "structure": {"cell": {"a": 5.162, "b": 12.833, "c": 5.406}, "sites": [["Pd", "4a", 0, 0, 0.25], ["Pd", "8j", 0.2372, 0.3221, 0], ["Cu", "4b", 0.5, 0, 0.25], ["Ge", "8j", 0.2486, 0.1328, 0]], "relaxed_in": "r²SCAN", "starting_structure": "a calculated one from the Alexandria database"}, "ground_state": {"method": "r²SCAN", "program": "our DFT code", "energy_above_hull_meV_per_atom": 83, "magnetic_order": "none"}, "run_times": {"this_property": ["Our DFT code, r²SCAN single point with Bader charges (12 atoms, 480 k-points): 73 s on 4 vCPUs (Intel Xeon)."]}}